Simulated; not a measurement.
{"material": "Ruddlesden–Popper Ca₃Hf₂O₇, as a (001) film at −2% biaxial strain", "wanted": "its permittivity, soft modes and gap, as a capacitor's dielectric", "series": ["Ruddlesden–Popper A₃Hf₂O₇, as a (001) film at −2% biaxial strain: A changes", "Ruddlesden–Popper Ca₃M₂O₇, as a (001) film at −2% biaxial strain: M changes", "Ruddlesden–Popper Caₙ₊₁HfₙO₃ₙ₊₁, as a (001) film at −2% biaxial strain: n changes", "Ruddlesden–Popper Ca₃Hf₂O₇, as a (001) film under biaxial strain: the strain changes"], "method": "Plane-wave PAW DFT in VASP 6.6.1 (a patched build, r10), at 0 K and without spin, in a neutral periodic cell, Ca₆Hf₄O₁₄. It has a cutoff of 600 eV, mostly the GW potentials, a correction for Pulay stress, and 16 k-points, moved a quarter of a step off Γ. The learned potential PET-MAD searched for distortions from 33 shaken starts, and PBEsol relaxed its lowest minimum. Each functional relaxed the atoms and the lattice itself, and went on downhill wherever a vibration at Γ was unstable, alone or with a strain, whose stiffness was taken from the learned potential. So only distortions with this cell's period were tried. The film is a bulk cell with no surfaces, which can stretch and shear out of its plane. Its strain is counted from the stress-free cell's lattice in the same functional, made tetragonal at its own volume, and is positive in tension. Force constants are by central differences: along all 69 directions in PBEsol, and along the soft and polar ones (12 in r²SCAN+rVV10 and 12 in the LDA) in the others, with PBEsol's between the rest. Optical permittivities and Born charges are by perturbation theory, which VASP doesn't have for meta-GGAs. So each permittivity that is labelled r²SCAN+rVV10 has that functional's structure and forces, but PBEsol's optical part and Born charges on that structure. For fields of 1 MV/cm, the atoms are relaxed at fixed strain under the field's forces on their zero-field Born charges, with the symmetry that the field leaves. Gaps are on a finer mesh through Γ. A hybrid's is for the r²SCAN+rVV10 structure, as PBEsol's gap there plus the hybrid's change from it on a coarse mesh. The dielectric-dependent hybrid is PBE0 with its share of exact exchange set to 1 over PBEsol's mean optical permittivity there.", "definitions": "Permittivities are relative and at fixed strain, for one domain with classical ions at 0 K, and have no part from moving walls, hopping defects or carriers. a, b and c are the conventional axes of the ideal Ruddlesden–Popper structure, as this cell deforms them. Where it shears them, values along a, b and c are along the three perpendicular directions that lie nearest to them. A mean is a third of the trace. A numerical range is for every force constant being 0.1 eV/Å² stiffer or softer, and a permittivity is given as over a value where a direction that carries a dipole is too flat to resolve. The permittivity between two fields is the change in electric displacement over the change in field, each applied to the relaxed cell. An axis's soft mode is the lowest transverse vibration that gives at least a tenth of the ions' permittivity along it, or else the one that gives most. Where several give about a tenth, a slight change in the forces can change which that is. Even with no strain, a film's plane can split equal vibrations, and so their share. A negative frequency is an imaginary one. A polar distortion is one that allows a polarisation which the ions on their ideal sites wouldn't, and may be only a dopant's off-centring. Shifts are from the nearest ideal sites, less the anions' mean shift. Their polarisation has no part from the electrons, and includes that of the atoms that move around a dopant or vacancy, which isn't ferroelectricity. Space groups hold within 0.012 Å, and coordinations are Hoppe's effective ones. A cell's framework is the bonds of the cations on Hf's sites, up to 1.3 times each one's mean length. The cell counts as its phase while it keeps most of the ideal framework's bonds, gains few others, and keeps roughly its shape, so it may be tilted, distorted, or rebuilt around a dopant.", "known_errors": ["Against measurements, where the first method is judged by marks that were set beforehand. In these checks alone, a cell with any polar distortion counts as having a 1/ε of 0, since none of the measured crystals is ferroelectric.", "1/ε of zirconates, hafnates, scandates and like perovskites at room temperature, in r²SCAN+rVV10, PBEsol and the LDA: 22 values are off by a mean 10%, 13% and 11%, or with signs −2.5%, −8% and −2.3% (mark 20%). That passes.", "1/ε between undoped oxides or their axes, in r²SCAN+rVV10, PBEsol and the LDA: 20 changes are off by 23%, 24% and 26% of their mean size (mark 50%); the sign is right in 20, 20 and 20 of 20 (mark 80%). That passes. Scored again afterwards, with each polar cell's own permittivity: 20 changes are off by 24%, 26% and 26% of their mean size; the sign is right in 20, 19 and 20 of 20.", "Anatase's soft mode under strain, with no measurement on strained rutile, in r²SCAN+rVV10, PBEsol and the LDA: 3 changes are off by 113%, 121% and 62% of their mean size (mark 50%); the sign is right in 3, 3 and 3 of 3 (mark 100%). That misses.", "The permittivity in a field has no check against measurements for such oxides.", "Undoped oxides' soft modes at room temperature, in r²SCAN+rVV10, PBEsol and the LDA: 11 values are off by a mean 17%, 27% and 15%, or with signs −14%, −27% and −9% (mark 15%). That misses.", "Lattice constants from rutile to RuO₂, IrO₂ and SnO₂, in r²SCAN+rVV10, PBEsol and the LDA: 6 changes are off by 10%, 17% and 16% of their mean size (mark 20%); the sign is right in 6, 6 and 6 of 6 (mark 100%). That passes.", "Undoped oxides' lattice constants at room temperature, in r²SCAN+rVV10, PBEsol and the LDA: 12 values are off by a mean 0.2%, 0.3% and 1.2%, or with signs −0.2%, −0.3% and −1.2% (mark 0.5%). That passes.", "Undoped oxides' optical permittivity, which for the first method is PBEsol's on its structure, in r²SCAN+rVV10, PBEsol and the LDA: 7 values are off by a mean 15%, 16% and 15%, or with signs 15%, 16% and 15% (mark 10%). That misses.", "Undoped oxides' gaps, mostly optical ones, in HSE06, the dielectric-dependent hybrid, r²SCAN+rVV10, PBEsol and the LDA: 18 values are off by a mean 8%, 6%, 29%, 42% and 40%, or with signs −2.6%, 3.0%, −29%, −42% and −40% (mark 10%); 11 changes are off by 38%, 20%, 38%, 48% and 43% of their mean size (mark 50%); the sign is right in 10, 11, 10, 9 and 10 of 11 (mark 80%). That passes.", "A ferroelectric cell's permittivity is that of one frozen domain. So a dopant or strain that makes it more polar can lower it here, and yet raise it at room temperature, by bringing the Curie point nearer. No such permittivity has a check against measurements.", "A finer k-mesh moved a soft mode's force constant by up to 0.1 eV/Å² in rutile, anatase and SrTiO₃, which is about 3% of a permittivity of 100, and 30% of one of 1,000. Equivalent axes can differ by as much. Four cases were repeated whole on finer meshes, which moved their gaps by under 1%.", "In the first 63 repeats in Quantum ESPRESSO, with other potentials, PBEsol's 1/ε differed by a median 3%. Soft crystals differed more: KTaO₃'s permittivity was about 330 here and 2,500 there, and BaO's 109 and 75.", "The learned potential slightly favours polar forms. Of the first 135 cells that were searched again from another seed, two ended lower, by 1 and 4 meV per formula unit. "], "static_permittivity_normal_to_the_film": {"r²SCAN+rVV10": 22.2, "PBEsol": 25.2, "LDA": 26.3}, "static_permittivity_along_a_b_c": {"r²SCAN+rVV10": [20.9, 20.9, 22.2], "PBEsol": [22.9, 22.9, 25.2], "LDA": [22.4, 22.4, 26.3]}, "mean_static_permittivity": {"r²SCAN+rVV10": 21.3, "PBEsol": 23.6, "LDA": 23.7}, "principal_static_permittivities": {"r²SCAN+rVV10": [20.5, 21.3, 22.2], "PBEsol": [22.4, 23.4, 25.2], "LDA": [21.8, 23.0, 26.3]}, "optical_permittivity_along_a_b_c": {"PBEsol on the r²SCAN+rVV10 structure": [4.23, 4.23, 4.18], "PBEsol": [4.23, 4.23, 4.18], "LDA": [4.27, 4.27, 4.21]}, "normal to the film": {"static_permittivity's_numerical_range": {"r²SCAN+rVV10": [21.3, 23.3], "PBEsol": [23.8, 27.0], "LDA": [24.6, 28.6]}, "permittivity_between_fields_of_±1_MV_per_cm": {"r²SCAN+rVV10": 22.0, "PBEsol": 25.1, "LDA": 26.1}, "polarisation_gained_in_each_field_uC_per_cm2": {"r²SCAN+rVV10": [1.86, 1.86], "PBEsol": [2.14, 2.14], "LDA": [2.22, 2.22]}, "energy_stored_in_each_field_J_per_cm3": {"r²SCAN+rVV10": [0.93, 0.93], "PBEsol": [1.07, 1.07], "LDA": [1.1, 1.1]}}, "soft_mode_along_a_b_c_per_cm": {"r²SCAN+rVV10": [97, 97, 81], "PBEsol": [89, 89, 76], "LDA": [88, 88, 75]}, "its_share_of_the_ions'_permittivity": {"r²SCAN+rVV10": [0.14, 0.14, 0.17], "PBEsol": [0.15, 0.15, 0.22], "LDA": [0.17, 0.17, 0.29]}, "the_cell's_lowest_and_highest_optical_vibration_per_cm": {"PBEsol": [76, 811]}, "gap_eV": {"r²SCAN+rVV10": 5.06, "PBEsol": 4.44, "LDA": 4.4, "HSE06": 6.22, "dielectric-dependent hybrid": 6.85}, "dielectric-dependent_hybrid's_share_of_exact_exchange": 0.237, "space_group": {"r²SCAN+rVV10": "Cmc2_1, with a polar distortion", "PBEsol": "Cmc2_1, with a polar distortion", "LDA": "Cmc2_1, with a polar distortion"}, "a_b_c_A": {"r²SCAN+rVV10": [3.923, 3.923, 20.097], "PBEsol": [3.922, 3.922, 20.053], "LDA": [3.886, 3.886, 19.84]}, "angles_deg": {"r²SCAN+rVV10": [90.0, 90.0, 90.0], "PBEsol": [90.0, 90.0, 90.0], "LDA": [90.0, 90.0, 90.0]}, "volume_per_formula_unit_A3": {"r²SCAN+rVV10": 154.64, "PBEsol": 154.21, "LDA": 149.83}, "mean_polar_shift_of_Hf_along_a_b_c_A": {"r²SCAN+rVV10": [0.026, -0.026, 0.0], "PBEsol": [0.028, -0.028, 0.0], "LDA": [0.029, -0.029, 0.0]}, "polarisation_of_the_ions'_shifts_by_formal_charges_uC_per_cm2": {"r²SCAN+rVV10": 10.9, "PBEsol": 11.6, "LDA": 12.1}, "mean_angle_at_the_anions_that_join_octahedra_deg": {"r²SCAN+rVV10": 146.0, "PBEsol": 145.5, "LDA": 144.8}, "as_a_film": {"normal_along_a_b_c": [0.0, 0.0, 1.0], "mean_stress_in_the_plane_GPa": {"r²SCAN+rVV10": -6.1, "PBEsol": -5.9, "LDA": -6.4}, "energy_over_the_stress-free_cell_meV_per_formula_unit": {"r²SCAN+rVV10": 150.0, "PBEsol": 145.1, "LDA": 157.9}}, "what_explains_them_in_r²SCAN+rVV10": {"by_element": {"Ca": {"mean_bond_A": 2.361, "shortest_bond_A": 2.255, "coordination": 5.4, "largest_shift_A": 0.36, "mean_PBEsol_born_charge_along_a_b_c_e": [2.36, 2.36, 2.51]}, "Hf": {"mean_bond_A": 2.064, "shortest_bond_A": 2.041, "coordination": 6.0, "largest_shift_A": 0.1, "mean_PBEsol_born_charge_along_a_b_c_e": [5.61, 5.61, 5.08]}, "O": {"largest_shift_A": 0.68, "mean_PBEsol_born_charge_along_a_b_c_e": [-2.62, -2.62, -2.53]}}, "framework's_bonds": {"ideal": 24, "lost": 0, "new": 0}, "valence_edge": {"over_the_mean_potential_at_the_oxygen_cores_eV": 121.41, "elements'_shares": {"O": 0.93, "Hf": 0.05}}, "conduction_edge": {"over_the_mean_potential_at_the_oxygen_cores_eV": 126.47, "elements'_shares": {"Hf": 0.7, "Ca": 0.22, "O": 0.08}}}, "changes": {"from": "Ruddlesden–Popper Ca₃Hf₂O₇, as a (001) film at 0% biaxial strain", "1000 over the static permittivity normal to the film": {"r²SCAN+rVV10": -8.5, "PBEsol": -8.3, "LDA": -10.7, "methods_agree_on_the_sign": "yes"}, "1000 over the mean static permittivity": {"r²SCAN+rVV10": -1.0, "PBEsol": -1.1, "LDA": -3.3, "methods_agree_on_the_sign": "yes"}, "the permittivity between fields of ±1 MV/cm normal to the film": {"r²SCAN+rVV10": 3.3, "PBEsol": 4.2, "LDA": 5.4, "methods_agree_on_the_sign": "yes"}, "the gap, in eV": {"r²SCAN+rVV10": 0.04, "PBEsol": 0.02, "LDA": 0.01, "HSE06": 0.06, "dielectric-dependent hybrid": 0.04, "methods_agree_on_the_sign": "too close to tell"}}, "second_code": {"method": "PBEsol in Quantum ESPRESSO 7.5, with PseudoDojo's norm-conserving potentials at 100 Ry, on VASP's PBEsol structure and k-points. It has its own optical permittivity, Born charges and forces, with the ions free only along VASP's responses to fields. A negative inverse means that this structure is unstable there.", "1000_over_each_principal_static_permittivity": {"VASP": [39.7, 42.8, 44.7], "Quantum ESPRESSO": [41.1, 42.3, 44.6]}, "mean_optical_permittivity": {"VASP": 4.21, "Quantum ESPRESSO": 4.17}, "its_pressure_less_VASP's_GPa": -1.6}, "a_further_search": "A search three times as long as the first, from another seed, ended no more than 0.5 meV per formula unit lower in PBEsol.", "r²SCAN+rVV10_structure": {"cell_A": [[3.923, 3.923, 0.0], [3.923, -3.923, 0.0], [-1.961, -1.961, -10.049]], "fractional_positions": {"Ca": "0.1839 0.5475 0.3868; 0.9937 0.4530 0.0000; 0.7029 0.0475 0.3868; 0.3161 0.0475 0.6132; 0.5063 0.9530 0.0000; 0.7971 0.5475 0.6132", "Hf": "0.3986 0.4998 0.7991; 0.1014 0.9998 0.2009; 0.9005 0.9998 0.7991; 0.5995 0.4998 0.2009", "O": "0.0717 0.3063 0.7601; 0.1884 0.8063 0.7601; 0.3885 0.4629 0.5995; 0.3116 0.3063 0.2399; 0.6110 0.1897 0.8403; 0.1115 0.9629 0.4005; 0.7110 0.9629 0.5995; 0.0978 0.0347 0.0000; 0.4283 0.8063 0.2399; 0.7293 0.6897 0.8403; 0.8890 0.6897 0.1597; 0.7707 0.1897 0.1597; 0.7890 0.4629 0.4005; 0.4022 0.5347 0.0000"}}, "run_times": ["a search with the learned potential PET-MAD, 3 runs (24 atoms): 96 to 170 s each on 16 vCPUs (AMD EPYC, Intel Xeon).", "PBEsol permittivity and Born charges by perturbation theory in Quantum ESPRESSO (24 atoms): 2,364 s on 16 vCPUs (Intel Xeon).", "PBEsol forces on displaced atoms in Quantum ESPRESSO, 3 runs (24 atoms): 547 to 1,391 s each on 16 vCPUs (AMD EPYC, Intel Xeon)."]}